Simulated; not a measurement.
{"formula": "CoSiF6", "space_group": "R-3", "property": "relaxed structure and formation energy", "method": {"name": "r²SCAN+U (U = 2.3 eV on Co)", "program": "dft", "known_error": "On oxides and halides with a U in our tests, it missed measured formation enthalpies by 0.03 eV per atom and volumes by 1% on average. Its competing phases and elements may have used any of our builds. Put on one zero, their energies agreed within 0.13 meV per atom in nine of ten, but about one magnetic run in fifty ended in another state."}, "notes": ["A learned potential took the relaxation's first steps, and DFT finished it. No distortion of lower symmetry was looked for, except any that an order of spins or orbitals brings, so the crystal may be unstable against one.", "The hull is built from a list of measured and predicted phases of these elements, in the same method. Most of those were relaxed by a learned potential and then loosely by DFT, which in a few left the potential's cell as it was.", "The energies of the metals with a U, and of O₂, F₂ and Cl₂, each have a shift that is fitted to measured formation enthalpies.", "In our tests on fluorides of Cr and Co, the method favoured the metal's higher valence by about 0.2 eV per metal atom, which bears on the energy above the hull.", "The formation energy is relative to Co's fitted energy, diamond Si and F₂'s fitted energy.", "Our list of phases has no other structure of this formula, so none was compared.", "Its gap is called direct or indirect in the zone of the magnetic cell, which is twice as large as the crystal's primitive cell and folds its bands.", "In our tests on five chlorides and bromides, the gap in r²SCAN with a U was up to 1.5 eV too narrow. We have tested no fluoride, whose gap may be several eV too narrow.", "r²SCAN+U can choose the wrong magnetic order, or give one to a crystal that really has none."], "caution": "Some of these results are doubtful; see the notes after them.", "structure": {"cell": {"a": 4.904, "c": 12.834}, "sites": [["Co", "3a", 0, 0, 0], ["Si", "3b", 0, 0, 0.5], ["F", "18f", 0.0376, 0.4009, 0.2427]], "relaxed_in": "r²SCAN+U (U = 2.3 eV on Co)", "before_relaxation": {"source": "a calculated one from the Alexandria database", "space_group": "R-3", "cell": {"a": 5.021, "c": 13.001}, "sites": [["Co", "3a", 0, 0, 0], ["Si", "3b", 0, 0, 0.5], ["F", "18f", 0.0352, 0.4118, 0.2426]]}}, "values": {"formation_energy_eV_per_atom": -3.039, "energy_above_hull_meV_per_atom": 0, "band_gap_eV": 4.12, "gap_is_direct": true, "least_direct_gap_eV": 4.12, "density_g_per_cm3": 3.75, "volume_Å3_per_atom": 11.14, "magnetic_order": "antiferromagnetic", "kind_of_order_is_decided_in_this_method": false, "net_moment_μB_per_formula_unit": 0.0, "dimensions_of_bonding": 3, "is_polar": false, "nearest_neighbours_Å": {"Si–F": 1.69, "Co–F": 2.04}, "neighbours": {"Co": "6 F at 2.04 Å [CoF₆ octahedron]", "Si": "6 F at 1.69 Å [SiF₆ octahedron]", "F": "1 Si at 1.69 Å and 1 Co at 2.04 Å (Si–F–Co 144°)"}, "shortest_distances_of_other_pairs_Å": {"Co–Si": 3.55}, "lowest_mixture_of_other_formulas": [{"formula": "SiF4", "space_group": "I-43m", "share_of_atoms": 0.625, "formation_energy_eV_per_atom": -3.397, "structure_is_from": "the Materials Project"}, {"formula": "CoF2", "space_group": "P4_2/mnm", "share_of_atoms": 0.375, "formation_energy_eV_per_atom": -2.363, "structure_is_from": "the Materials Project"}], "energy_above_that_mixture_meV_per_atom": -29}, "notes_on_the_results": {"notes": ["The lowest orders that were compared lie within 1 meV per magnetic atom of each other, so in this method the crystal would order only below about 10 K, if at all, unless other pairs of spins couple more strongly.", "Through its 6 F, Co shares corners with 6 Si. Through its 6 F, Si shares corners with 6 Co.", "The relaxed crystal is itself among the listed phases, one built by analogy with a form of CoSnF₆.", "The magnetic order is undecided, since the lowest states are too close to rank with confidence.", "Occupations of the d shells' natural orbitals, out of 1 for each spin, with U = 2.3 eV on Co: Co, majority 1.00 × 5 and minority 1.00 × 2, 0.07 × 2, 0.03.", "The electrons with a U may settle in several states, and this is the lowest that a search found in this cell."]}, "run_times": {"relaxation_and_ground_state": ["The learned potential PET-OMat, first guess at the structure, which DFT may not use (8 atoms): 22 s on 4 vCPUs (AMD EPYC).", "r²SCAN+U single point, 11 runs: from 4 s (8 atoms, 100 k-points, light settings) to 17 s (8 atoms, 432 k-points, spin-polarised) on 4 vCPUs (AMD EPYC), summing to 85 s.", "r²SCAN+U single point, 3 runs (16 atoms, spin-polarised): from 4 s (64 k-points, light settings) to 9 s (256 k-points) on 16 vCPUs (AMD EPYC), summing to 21 s.", "r²SCAN+U search for the lowest filling of the orbitals, 2 runs (spin-polarised, light settings): 5 s (16 atoms, 16 k-points) and 13 s (8 atoms, 3×3×3 k-mesh) on 4 vCPUs (AMD EPYC).", "r²SCAN+U relaxation (8 atoms, 100 k-points, spin-polarised, 6 steps): 13 s on 4 vCPUs (AMD EPYC).", "r²SCAN+U single point with band energies, 2 runs (16 atoms, 256 k-points, spin-polarised): 13 s (bands at 79 k-points) and 16 s (bands at 63 k-points) on 16 vCPUs (AMD EPYC).", "Together these used 23 vCPU-minutes."]}}